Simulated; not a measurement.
{"formula": "MgZn3", "space_group": "R-3m", "property": "relaxed structure and formation energy", "method": {"name": "r²SCAN", "program": "dft", "known_error": "On alloys and other crystals with few anions or none in our tests, it missed measured formation enthalpies by 0.05 eV per atom and volumes by 1.5% on average. Its competing phases and elements may have used any of our builds. Put on one zero, their energies agreed within 0.13 meV per atom in nine of ten, but about one magnetic run in fifty ended in another state."}, "notes": ["A learned potential took the relaxation's first steps, and DFT finished it. No distortion of lower symmetry was looked for, except any that an order of spins or orbitals brings, so the crystal may be unstable against one.", "The hull is built from a list of measured and predicted phases of these elements, in the same method. Most of those were relaxed by a learned potential and then loosely by DFT, which in a few left the potential's cell as it was.", "The states at the Fermi level are averaged over about 0.1 eV.", "A label such as Mg1 counts that element's sites, in the structure's order.", "The formation energy is relative to hcp Mg and hcp Zn."], "caution": "Some of these results are doubtful; see the notes after them.", "structure": {"cell": {"a": 5.127, "c": 25.16}, "sites": [["Mg", "3a", 0, 0, 0], ["Mg", "6c", 0, 0, 0.1425], ["Zn", "3b", 0, 0, 0.5], ["Zn", "6c", 0, 0, 0.3336], ["Zn", "18h", 0.1648, 0.8352, 0.2491]], "relaxed_in": "r²SCAN", "before_relaxation": {"source": "a calculated one from the Alexandria database", "space_group": "C2/m", "cell": {"a": 9.109, "b": 5.139, "c": 9.011, "beta": 108.59}, "sites": [["Mg", "2a", 0, 0, 0], ["Mg", "4i", 0.1409, 0, 0.4263], ["Zn", "2d", 0, 0.5, 0.5], ["Zn", "4i", 0.3342, 0, 0.0012], ["Zn", "4i", 0.4155, 0, 0.7475], ["Zn", "8j", 0.1683, 0.2472, 0.7451]]}}, "values": {"formation_energy_eV_per_atom": -0.104, "energy_above_hull_meV_per_atom": 24, "cohesive_energy_eV_per_atom": 1.64, "band_gap_eV": 0.0, "states_at_fermi_level_per_eV_per_atom": 0.25, "unenhanced_sommerfeld_coefficient_mJ_per_K2_per_mol_of_atoms": 0.58, "density_g_per_cm3": 5.75, "volume_Å3_per_atom": 15.91, "magnetic_order": "none", "dimensions_of_bonding": 3, "is_polar": false, "nearest_neighbours_Å": {"Zn–Zn": 2.54, "Mg–Zn": 2.95}, "neighbours": {"Mg1": "18 Zn (6 at 2.96 and 12 at 3.33 Å) and 2 Mg at 3.59 Å", "Mg2": "12 Zn (6 at 2.95, 3 at 3.02 and 3 at 3.05 Å) and 4 Mg (3 at 3.20 and 1 at 3.59 Å)", "Zn1": "6 Zn at 2.56 Å and 6 Mg at 3.02 Å [icosahedron]", "Zn2": "9 Zn (3 at 2.58, 3 at 2.59 and 3 at 2.96 Å) and 3 Mg at 2.96 Å", "Zn3": "7 Zn at 2.54 to 2.59 Å and 5 Mg (2 at 2.95, 1 at 3.05 and 2 at 3.33 Å) [icosahedron]"}, "lowest_mixture_of_other_formulas": [{"formula": "MgZn2", "space_group": "P6_3/mmc", "share_of_atoms": 0.536, "formation_energy_eV_per_atom": -0.165, "structure_is_from": "the Materials Project"}, {"formula": "Mg2Zn11", "space_group": "Pm-3", "share_of_atoms": 0.464, "formation_energy_eV_per_atom": -0.084, "structure_is_from": "the Materials Project"}], "energy_above_that_mixture_meV_per_atom": 24}, "notes_on_the_results": {"notes": ["The crystal's relaxation began in space group C2/m with 12 atoms in the primitive cell, and ended within 0.03 Å of the higher symmetry of space group R-3m.", "Learned potentials relaxed some other structures of this formula and put them higher, and DFT didn't calculate them, so one may still be lower.", "No lower state came from starting with parallel spins.", "Its electrons could fill whole bands, but these overlap the next by at least 1.84 eV."]}, "run_times": {"relaxation_and_ground_state": ["The learned potential PET-MAD, first guess at the structure, which DFT may not use (12 atoms): 13 s on 4 vCPUs (AMD EPYC).", "r²SCAN single point, 2 runs (12 atoms): 14 s (192 k-points, light settings) and 21 s (64 k-points, spin-polarised) on 4 vCPUs (AMD EPYC).", "r²SCAN single point, 2 runs (12 atoms, 192 k-points, spin-polarised, light settings): 8 to 9 s each on 16 vCPUs (AMD EPYC).", "r²SCAN relaxation, 2 runs (12 atoms): 15 s (240 k-points, 6 steps) and 21 s (500 k-points, 4 steps) on 16 vCPUs (AMD EPYC).", "r²SCAN single point with band energies (12 atoms, 240 k-points, bands at 339 k-points): 23 s on 16 vCPUs (AMD EPYC).", "Together these used 23 vCPU-minutes."]}}